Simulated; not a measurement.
{"fragment": "CH2CH", "formula": "C2H3", "face": "RuAl(110)", "about": "Part of a network of reactions for the thermal atomic layer deposition of RuAl on itself. The slab was cut from the crystal at rev-vdW-DF2's lattice (a = 2.993 Å), and is 6.3 Å thick, with its lowest 50% of atoms held and Al and Ru outermost. In rev-vdW-DF2 its surface energy is 42% above that of the lowest face that was tried, (100), at chemical potentials midway between those of the film's equilibria with its two neighbouring solids. In rev-vdW-DF2's tests of this slab with Cl, CO and an adatom, a finer k-mesh than the energies' moved an energy of adsorption by up to 0.007 eV (0.4%), a wider cell (where the site was the same) by 0.01 eV (0.6%), and more held layers by 0.05 eV (2.7%), where the percentages are of those energies' mean size. The clean slab has no moment in rev-vdW-DF2, but r²SCAN+rVV10 has a magnetic state that is 1 meV an atom lower, which isn't used.", "method": "Plane-wave PAW DFT. rev-vdW-DF2 made the structures and vibrations, from starts that learned potentials proposed, and r²SCAN+rVV10, optB88-vdW and RPBE are single points on those structures. optB88-vdW is close kin to rev-vdW-DF2, so their agreement shows little, and RPBE has no dispersion, so it binds large fragments too weakly. A star marks what is adsorbed. Each fragment is alone in its cell on a clean face, where a film that grows is crowded and rough. Energies are electronic, with no zero-point energy unless they say so. The slab is Al32Ru32, with its lowest 32 atoms held, in a cell of 1.01 nm² by 22.5 Å, with a dipole correction. Its k-mesh is 2×2 shifted for structures and 3×3 for energies, which are extrapolated from a Gaussian smearing of 0.2 eV. Each energy had a search for lower electronic states. rev-vdW-DF2's also tested for a magnet, and the other methods have spin only where it found one. Free molecules and solids were relaxed in rev-vdW-DF2 too, in cells and meshes of their own, and each method has one cutoff for them and the slab. Atoms count as bonded within 1.22 times the sum of their covalent radii plus 0.1 Å, and hollows of different stacking aren't told apart. Wavenumbers are with the slab held still, so by the reduced mass the stretch of a bond to one of its atoms is too low, by up to about half where that atom is much the lighter.", "search": "The learned potential PET-MAD relaxed 40 starts, which were made by docking it at random sites. It then tried 16 changes to the lowest. Another learned potential relaxed 96 more starts. DFT relaxed 3 of the proposed structures.", "known_errors": ["Against 9 binding energies of H, O and small molecules on Ru, Rh and Ir, derived from measurements, the mean absolute error was 0.33 eV (29% of the mean size) in rev-vdW-DF2, 0.49 (43%) in r²SCAN+rVV10, 0.33 (29%) in optB88-vdW and 0.29 (25%) in RPBE. In rev-vdW-DF2, all of them were too strong. RPBE's error is mostly that of NH₃ and two alkanes, which it binds too weakly or not at all. In rev-vdW-DF2, 7 differences between them of over 0.2 eV (0.61 on average) were 25% off, and 100% had the right sign. So rev-vdW-DF2 missed our pass mark (0.2 eV and 25%, with differences under 50% off and 85% right in sign). Trends between faces are barely tested. No measured case had a halogen, a precursor or a large ligand, or was on Mo or a compound.", "A random 75 early fragments were searched again, about three times as hard and from another seed. In rev-vdW-DF2 that found a state over 0.1 eV lower (3% of a mean formation energy) in 6 of them, by at most 0.8 eV. The larger ones among them had had about 50 to 65 starts on PET-MAD, where later ones have 112."], "formation_energy_eV": {"reaction": "2 CH4(g) → CH2CH* + 2.5 H2(g)", "rev-vdW-DF2": 1.44, "r²SCAN+rVV10": 1.56, "optB88-vdW": 1.51, "RPBE": 2.19, "range": "0.75 eV, 45% of their mean size (0.12 eV without RPBE)", "signs": "agree"}, "in_rev-vdW-DF2": {"bonded": "C to 1 Al and 2 Ru; C to 1 Ru", "bonds_to_the_slab_Å": {"C1–Ru(s)": [2.08, 2.19], "C1–Al(s)": [2.23], "C3–Ru(s)": [2.19]}, "own_bonds_Å": {"C1–H2": 1.12, "C1–C3": 1.44, "C3–H4": 1.1, "C3–H5": 1.09}, "bader_charge_e": -0.69, "bader_charges_e": {"C1": -0.58, "H2": -0.01, "C3": -0.15, "H4": 0.03, "H5": 0.01}, "work_function_eV": {"clean": 4.91, "with_it": 4.73}, "d_band_centre_of_the_bonded_atoms_when_clean_eV": -0.83, "largest_move_of_a_slab_atom_Å": 0.14, "wavenumbers_cm-1": "114 221 302 376 467 670 768 905 946 1151 1193 1429 2789 2970 3034", "structure_Å": "C1 0.00 0.00 1.50; H2 0.78 -0.60 2.03; C3 -0.25 1.26 2.15; H4 0.45 1.60 2.92; H5 -1.28 1.56 2.37; Al(s) 1.38 -0.83 -0.05; Ru(s) 0.46 1.62 0.11; Ru(s) -1.26 -0.84 0.08"}, "doubts": ["Some of these results are doubtful; see the notes after them."], "notes_on_the_results": {"doubts": ["In DFT 2 of its 3 starts didn't stay whole, and the lowest of those became C2H2* + H*, so this minimum may be a high and short-lived one, whose energy is no guide to how strongly the face binds it."]}, "run_times": ["a search for a fragment's poses with the learned potential PET-MAD (69 atoms): 161 s on 16 vCPUs (Intel Xeon).", "relaxations with a learned potential, and not DFT (69 atoms): 9 s on one shared H100.", "rev-vdW-DF2 relaxation of a slab, 4 runs (64 to 69 atoms): 22 to 337 s each on 16 vCPUs (AMD EPYC, Intel Xeon).", "rev-vdW-DF2 single point on a slab, with a search for lower electronic states, 3 runs (64 to 69 atoms): 40 to 566 s each on 16 vCPUs (AMD EPYC, Intel Xeon).", "r²SCAN+rVV10 single point on a slab, with a search for lower electronic states, 2 runs (64 to 69 atoms): 60 to 180 s each on 16 vCPUs (AMD EPYC, Intel Xeon).", "optB88-vdW single point on a slab, with a search for lower electronic states, 2 runs (64 to 69 atoms): 61 to 94 s each on 16 vCPUs (Intel Xeon).", "RPBE single point on a slab, with a search for lower electronic states, 2 runs (64 to 69 atoms): 22 to 68 s each on 16 vCPUs (Intel Xeon).", "rev-vdW-DF2 force constants of an adsorbate by finite differences in the DFT code (69 atoms): 278 s on 16 vCPUs (AMD EPYC)."]}